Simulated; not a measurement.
{"formula": "Co3IrSb12", "space_group": "R-3", "property": "Bader charges", "method": {"name": "r²SCAN, with Bader's analysis of the density", "program": "our DFT code", "known_error": "In our tests on over 100 crystals, our DFT code's and VASP's mean charges of an element differed by 0.01 e in the median, and by about 0.3 e at most, in perchlorates, where our DFT code's match a calculation with all the electrons."}, "notes": ["Sites are numbered by element in the order of the structure's list, and are given only where an element's atoms differ by 0.05 e or more.", "A Bader charge is not an oxidation state: in a salt it's usually smaller, and in an alloy it also counts how the atoms share the space.", "Our own script averages the atoms' charges, and gives any maximum of the density on a bond between two like atoms of a non-metal or metalloid to those atoms.", "The values leave out spin–orbit coupling.", "The remaining notes are on the crystal's structure and ground state.", "r²SCAN puts the magnetic metals Cr, Fe and Co too low in energy beside many of their compounds, so one that has been made can seem unstable, most of all where that element is among its competing phases."], "caution": "The crystal's structure or ground state is in some doubt; see the notes after the results.", "values": {"mean_charges_e": {"Co": -0.22, "Ir": -0.89, "Sb": 0.13}, "charges_of_unlike_sites_e": {"Sb1": 0.19, "Sb2": 0.07}, "mean_basin_volumes_Å3": {"Co": 13.8, "Ir": 22.4, "Sb": 26.2}}, "structure": {"cell": {"a": 12.934, "c": 7.879}, "sites": [["Co", "9d", 0.5, 0, 0.5], ["Ir", "3b", 0, 0, 0.5], ["Sb", "18f", 0.0065, 0.1753, 0.3245], ["Sb", "18f", 0.0583, 0.783, 0.117]], "relaxed_in": "r²SCAN", "starting_structure": "a guess, made by putting other elements into another crystal's structure, and relaxing or resizing it with learned potentials"}, "ground_state": {"method": "r²SCAN", "program": "our DFT code", "energy_above_hull_meV_per_atom": 6, "magnetic_order": "none"}, "notes_on_the_results": {"notes": ["The remaining notes are on the crystal's structure and ground state.", "In r²SCAN, a gap as narrow as this crystal's is often half the real one, or less."]}, "run_times": {"this_property": ["Our DFT code, r²SCAN single point with Bader charges (16 atoms, 5×5×5 k-mesh): 89 s on 4 vCPUs (Intel Xeon)."]}}